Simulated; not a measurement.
{"formula": "K4Ge(P2S6)2", "space_group": "C2/c", "property": "relaxed structure and ground state", "method": {"name": "r²SCAN", "program": "ABINIT 10.8.3", "in_general": "The crystal is relaxed with density functional theory in ABINIT, a plane-wave PAW code, using r²SCAN, a meta-GGA functional, with spin. DFT starts from a learned potential's guess (PET-MAD or PET-OMat) where that lies near the starting structure, and from the starting structure too where the guess goes far. A few collinear magnetic orders are tried wherever a moment survives, and the relaxation keeps the starting symmetry unless such an order lowers it. All this is at 0 K, for perfectly ordered crystals, without zero-point energy, spin–orbit coupling, a Hubbard U or long-range dispersion forces. ABINIT's PAW files are the JTH set, which was made with PBE."}, "values": {"volume_Å3_per_atom": 26.84, "density_g_per_cm3": 2.17, "formation_energy_eV_per_atom": -0.786, "band_gap_eV": 2.5, "least_direct_gap_eV": 2.54, "magnetic_order": "none"}, "structure": {"cell": {"a": 12.31, "b": 7.94, "c": 23.455, "beta": 100.41}, "sites": [["K", "8f", 0.1008, 0.0826, 0.1835], ["K", "8f", 0.1862, 0.4797, 0.5445], ["Ge", "4e", 0, 0.5376, 0.25], ["P", "8f", 0.0975, 0.2912, 0.8745], ["P", "8f", 0.1472, 0.4343, 0.3834], ["S", "8f", 0.0403, 0.3032, 0.4185], ["S", "8f", 0.063, 0.3258, 0.6797], ["S", "8f", 0.0779, 0.2123, 0.9511], ["S", "8f", 0.1411, 0.3745, 0.292], ["S", "8f", 0.1927, 0.1608, 0.8304], ["S", "8f", 0.1963, 0.076, 0.5783]], "relaxed_in": "r²SCAN", "starting_structure": "a measured one from the Crystallography Open Database", "before_relaxation": {"space_group": "C2/c", "cell": {"a": 12.169, "b": 7.838, "c": 23.185, "beta": 100.19}, "sites": [["K", "8f", 0.0974, 0.0821, 0.1841], ["K", "8f", 0.1862, 0.4786, 0.5458], ["Ge", "4e", 0, 0.5367, 0.25], ["P", "8f", 0.0955, 0.2906, 0.874], ["P", "8f", 0.1473, 0.4357, 0.3834], ["S", "8f", 0.0406, 0.3019, 0.4192], ["S", "8f", 0.0655, 0.3275, 0.6797], ["S", "8f", 0.0764, 0.2097, 0.9511], ["S", "8f", 0.1413, 0.3722, 0.2922], ["S", "8f", 0.1899, 0.159, 0.8285], ["S", "8f", 0.1951, 0.0711, 0.5783]]}}, "measured": ["Measured at an unlisted temperature: a = 12.169 Å, b = 7.838 Å, c = 23.185 Å and β = 100.19° (Morris et al., Journal of the American Chemical Society, 2012; COD 4119038). The relaxed volume is 3.6% larger. In the measured cell, the relaxed fractional coordinates put every atom within 0.06 Å of its measured place."], "notes_on_the_results": {"notes": ["Relaxed K₄Ge(P₂S₆)₂: space group C2/c, 42 atoms in the primitive cell, 26.84 Å³ per atom, 2.17 g/cm³", "Neighbours: K1 has 8 S at 3.18 to 3.94 Å [1 more S at 4.06 Å]. K2 has 10 S at 3.30 to 4.01 Å [2 more S at 4.80 to 4.92 Å]. Ge has 4 S (2 at 2.23 and 2 at 2.25 Å) [GeS₄ tetrahedron, angles 105 to 122°]. P1 and P2 have 3 S at 1.96 to 2.19 Å and 1 P at 2.26 Å. S1 and S6 have 1 P at 1.97 Å and 3 K at 3.18 to 3.52 Å. S2 has 1 P at 2.16 Å, 1 Ge at 2.23 Å (P–S–Ge 95°) and 2 K at 3.28 and 3.95 Å. S3 and S5 have 1 P at 1.96 to 1.99 Å and 3 K (2 at 3.32 to 3.43 and 1 at 3.90 to 3.94 Å). S4 has 1 P at 2.19 Å, 1 Ge at 2.25 Å (P–S–Ge 101°) and 3 K (1 at 3.41, 1 at 3.54 and 1 at 3.90 Å). The shortest K–P distance is 3.74 Å.", "Formation energy: −0.786 eV per atom, from bcc K (space group Im-3m), Ge (space group Fd-3m), black P (space group Cmce; measured enthalpies usually start from red P or else from white P, which lies higher) and orthorhombic S₈ (space group Fddd).", "Magnetism: no moments survive from a start with parallel spins.", "Band gap (r²SCAN): 2.50 eV, indirect, from a point near k = (0.43, 0.02, −0.55) to a point near k = (0, 0.2, 0). At their nearest, the two edges' k-points lie 0.28 Å⁻¹ apart. The least direct gap is 2.54 eV, at Γ. Here k is in the reciprocal axes of the conventional cell."]}, "run_times": {"this_calculation": ["The learned potential PET-MAD, first guess at the structure, which DFT may not use (42 atoms): 14 s on 4 vCPUs (AMD EPYC).", "ABINIT, r²SCAN single point, 2 runs (42 atoms): 21 min (24 k-points) and 28 min (9 k-points, spin-polarised, light settings) on 16 vCPUs (AMD EPYC).", "The learned potential PET-OMat, finite-difference Hessian to precondition DFT's relaxation (42 atoms): 12 s on 4 vCPUs (AMD EPYC).", "ABINIT, r²SCAN relaxation (42 atoms, 9 k-points, 3 steps): 36 min on 16 vCPUs (AMD EPYC).", "ABINIT, r²SCAN single point with band energies (42 atoms, 12 k-points, bands at 96 k-points): 64 min on 16 vCPUs (Intel Xeon).", "Together these used 40 vCPU-hours."]}}